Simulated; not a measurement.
{"formula": "Na2Al2TeS3", "space_group": "C2", "property": "effective masses", "method": {"name": "r²SCAN+rVV10 without spin–orbit coupling or phonons, as the bare bands' conductivity masses, averaged over each edge's carriers at 300 K", "program": "The DFT code and BoltzTraP2 26.3.1", "known_error": "In our tests against HSE06 with spin–orbit coupling, r²SCAN's mean masses were 8% off for the electrons of 12 semiconductors and 13% off for the holes of nine, which were mostly too light."}, "notes": ["A carrier's mass is the harmonic mean over directions.", "The distance to the next band is the least at one k-point, among the states within 0.1 eV of the edge.", "Spin–orbit coupling on its heavy atoms can change the masses markedly.", "Coordinates of k are in the reciprocal axes of the conventional cell.", "The remaining notes are on the crystal's structure and ground state.", "The gap in r²SCAN+rVV10 is typically 20 to 30% too narrow, by our tests."], "values": {"electron_mass_mₑ": 0.34, "electron_masses_by_direction_mₑ": {"normal to the bc plane": 0.26, "along b": 0.35, "along c": 0.47}, "electron_density_of_states_mass_mₑ": 0.34, "effective_density_of_conduction_states_at_300_K_per_cm3": 4.9e+18, "conduction_bottom_at": "Γ", "distance_to_the_next_conduction_band_eV": 0.3, "hole_mass_mₑ": 2.2, "hole_masses_by_direction_mₑ": {"along c": 1.5, "normal to the bc plane": 2.5, "along b": 3.2}, "hole_density_of_states_mass_mₑ": 4.6, "effective_density_of_valence_states_at_300_K_per_cm3": 2.5e+20, "valence_top_at": "near k = (0.87, 0, −0.48)", "distance_to_the_next_valence_band_eV": 0.12}, "structure": {"cell": {"a": 11.027, "b": 6.356, "c": 6.619, "beta": 122.43}, "sites": [["Na", "4c", 0.1574, 0, 0.8857], ["Al", "4c", 0.1332, 0.4486, 0.3984], ["Te", "2a", 0, 0.6642, 0], ["S", "2b", 0, 0.2637, 0.5], ["S", "4c", 0.2471, 0.7035, 0.6754]], "relaxed_in": "r²SCAN+rVV10", "starting_structure": "a calculated one, made by putting other elements into a structure from the Materials Project or the Crystallography Open Database and relaxing it with the learned potential PET-OMat"}, "ground_state": {"method": "r²SCAN+rVV10", "program": "dft", "energy_above_hull_meV_per_atom": 17, "magnetic_order": "none"}, "run_times": {"this_property": ["r²SCAN+rVV10 single point with band energies, 5 runs (8 atoms, 48 k-points): from 10 s (bands at 267 k-points) to 28 s (bands at 320 k-points) on 16 vCPUs, summing to 83 s.", "r²SCAN+rVV10 single point with band energies (8 atoms, 48 k-points, bands at 1 k-point): 10 s on 4 vCPUs (Intel Xeon).", "BoltzTraP2, band interpolation and Boltzmann transport (8 atoms, 5 bands, 602 irreducible k-points): 12 s on 4 vCPUs (AMD EPYC).", "Together these used 24 vCPU-minutes."]}}